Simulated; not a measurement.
{"formula": "BaAg4Al6", "space_group": "P-6m2", "property": "plasma frequency and Fermi velocity", "method": {"name": "r²SCAN", "program": "The DFT code and BoltzTraP2 26.3.1", "known_error": "In our tests on 28 metals, its plasma frequencies missed the measured ones by 13% in the median and were mostly too high, most of all in the magnets Fe and FeSn, at 1.7 and 2.6 times the measured."}, "notes": ["BoltzTraP2 interpolated the bands from 209 irreducible k-points. The sums over the Fermi surface are at 300 K, without spin–orbit coupling. The plasma frequency is Drude's, unscreened. All electrons are taken to have one mean free path λ, which isn't calculated. Correlations that make electrons heavier are left out."], "structure": {"cell": {"a": 7.518, "c": 4.348}, "sites": [["Ba", "1a", 0, 0, 0], ["Ag", "1c", "1/3", "2/3", 0], ["Ag", "3k", 0.7951, 0.2049, 0.5], ["Al", "3j", 0.5379, 0.4621, 0], ["Al", "3k", 0.2071, 0.7929, 0.5]], "relaxed_in": "r²SCAN", "starting_structure": "a calculated one from the Alexandria database"}, "values": {"plasma_frequency_eV": 4.38, "rms_fermi_velocity_1e5_m_per_s": 7.62, "resistivity_times_mean_free_path_1e-16_ohm_m2": 21.2, "lowest_plasma_frequency_eV": 3.73, "highest_plasma_frequency_eV": 5.47, "resistivity_times_mean_free_path_along_best_axis_1e-16_ohm_m2": 14.3, "resistivity_times_mean_free_path_along_worst_axis_1e-16_ohm_m2": 28.0}, "ground_state": {"method": "r²SCAN", "program": "dft", "energy_above_hull_meV_per_atom": 17, "magnetic_order": "none"}, "notes_on_the_results": {"notes": ["The plasma frequency is 3.73 eV in the ab plane and 5.47 along c, with a root mean square of 4.38. On their own k-mesh, these sums have 0.24 states per eV and atom at the Fermi level.", "The resistivity times λ is 28.0 × 10⁻¹⁶ Ω m² in the ab plane and 14.3 along c, with a harmonic mean of 21.2."]}, "run_times": {"this_property": ["r²SCAN single point with band energies (11 atoms, 243 k-points, bands at 42 k-points): 19 s on 4 vCPUs (AMD EPYC).", "r²SCAN single point with band energies, 4 runs (11 atoms, 243 k-points): from 14 s (bands at 96 k-points) to 37 s (bands at 209 k-points) on 16 vCPUs (AMD EPYC), summing to 1.7 min.", "BoltzTraP2, band interpolation and Boltzmann transport, 3 runs (11 atoms, 6 bands): from 9 s (42 irreducible k-points) to 11 s (209 irreducible k-points) on 4 vCPUs (AMD EPYC), summing to 29 s.", "Together these used 30 vCPU-minutes."]}}